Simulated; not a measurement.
{"formula": "Y3RhIr2Al2Sn", "space_group": "Amm2", "property": "Mössbauer parameters", "of": {"nucleus": "119Sn"}, "method": {"name": "r²SCAN", "program": "dft", "known_error": "In our tests its isomer shifts missed 27 measured ones by 0.12 mm/s on average, and its splittings were typically a quarter off, and too large for tin(II)."}, "notes": ["The parameters are for atoms at rest. Velocities are for the γ ray of 23.87 keV. The splitting has the sign of eQVzz, for the excited level's tabulated quadrupole moment Q of −132 mb (Stone, IAEA, INDC(NDS)-0833, 2021).", "The isomer shift is against CaSnO₃ or SnO₂, from the density at the nucleus by a straight line that is fitted to the measured shifts of 27 sites. How well it ranks similar crystals hasn't been tested.", "Spin–orbit coupling is left out, which can move the gradients at and beside Ir and Sn. In our tests it moved some heavy elements' by next to nothing, and Bi's in Bi₂Se₃ by over half."], "structure": {"cell": {"a": 4.034, "b": 12.307, "c": 7.157}, "sites": [["Y", "2a", 0, 0, 0], ["Y", "4d", 0, 0.2074, 0.3804], ["Rh", "2a", 0, 0, 0.6038], ["Ir", "4e", 0.5, 0.1724, 0.0818], ["Al", "4e", 0.5, 0.1207, 0.7151], ["Sn", "2b", 0.5, 0, 0.3452]], "relaxed_in": "r²SCAN", "starting_structure": "a calculated one from the Open Quantum Materials Database"}, "values": {"sites": {"Sn": {"isomer_shift_mm_per_s": 1.68, "quadrupole_splitting_mm_per_s": 0.43, "Vzz_1e21_V_per_m2": -5.11, "asymmetry": 0.14, "Vzz_axis": "along a"}}}, "ground_state": {"method": "r²SCAN", "program": "dft", "energy_above_hull_meV_per_atom": 76, "magnetic_order": "none"}, "notes_on_the_results": {"notes": ["By Löwdin's projections, Sn's valence shell holds 1.30 s and 2.88 p electrons, of which the p orbital along the axis of Vzz holds 1.02 electrons, and the two across it 0.93 each on average. These counts move charge from anions to cations, so they compare only between sites with like neighbours, and to about 0.03 electron. In our tests an imbalance of under 0.2 electron followed the gradient poorly. In a few test crystals an s electron was worth about +3.6 mm/s of shift, and a p electron −0.4."]}, "run_times": {"this_property": ["r²SCAN single point with electric field gradients, 2 runs (9 atoms): 19 s (1,092 k-points) and 31 s (2,448 k-points) on 16 vCPUs (AMD EPYC).", "r²SCAN single point (9 atoms, 480 k-points): 34 s on 4 vCPUs (AMD EPYC).", "Together these used 16 vCPU-minutes."]}}